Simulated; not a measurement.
{"formula": "GdVO4", "space_group": "I4_1/amd", "property": "magnetic ordering temperature, exchange couplings and magnons", "method": {"name": "r²SCAN fit to collinear orders' energies, with a classical Monte Carlo", "program": "The DFT code and UppASD 6.0.2", "known_error": "Our tests had too few crystals with such spins to give its error."}, "notes": ["The couplings are from the energies of collinear orders, with the relaxed crystal held. 12 runs were made, in cells of up to 24 atoms. The k-meshes have 30 to 64 points.", "The magnons are from linear spin-wave theory without anisotropy.", "The Curie–Weiss temperature is much rougher than an ordering temperature, and can have the wrong sign where couplings compete.", "A coupling's neighbours are the number of such pairs that an atom of its first site has, on average.", "With the same couplings, quantum spins S would have mean-field and Curie–Weiss temperatures (S + 1)/S times as large as these classical ones.", "The model leaves out the spins' dipolar energy, which matters where they order at a few kelvin.", "The remaining notes are on the crystal's structure and ground state.", "In a wide-gap oxide of Ti, V, Nb, Ta, Mo or W, the gap in r²SCAN is typically 0 to 15% below the measured edge of absorption, by our tests.", "r²SCAN can choose the wrong magnetic order, or give one to a crystal that really has none."], "values": {"neel_temperature_K": 3.4, "mean_field_temperature_K": 5.0, "curie_weiss_temperature_K": -4.7, "model_keeps_the_order": true, "magnon_bandwidth_meV": 0.4, "fastest_magnon_speed_km_per_s": 0.14, "slowest_magnon_speed_km_per_s": 0.11, "mean_spins_with_what_they_induce_μB": {"Gd": 7.0}, "chief_couplings": [{"pair": "Gd–Gd", "distance_Å": 3.94, "neighbours": 4, "spins": "opposed", "J_meV": -0.29}, {"pair": "Gd–Gd", "distance_Å": 5.97, "neighbours": 4, "spins": "opposed", "J_meV": -0.02}, {"pair": "Gd–Gd", "distance_Å": 6.01, "neighbours": 8, "spins": "parallel", "J_meV": 0.01}, {"pair": "Gd–Gd", "distance_Å": 6.34, "neighbours": 2, "spins": "parallel", "J_meV": -0.01}, {"pair": "Gd–Gd", "distance_Å": 7.21, "neighbours": 4, "spins": "parallel", "J_meV": 0.0}]}, "measured": ["The measured magnetic order of its Gd atoms is antiferromagnetic, in a G-type pattern, at low temperature (Palacios et al., Physical Review B, 2018).", "The measured Néel temperature of its Gd atoms is about 2.5 K (Palacios et al., Physical Review B, 2018).", "A real order can be non-collinear, or repeat over a longer distance than any of the few arrangements that are calculated.", "Measured: Néel temperature 2.4 K (zircon type).", "Measured: Néel temperature 2.5 K (zircon, magnetic measurements)."], "structure": {"origin_choice": 2, "cell": {"a": 7.215, "c": 6.34}, "sites": [["Gd", "4a", 0, 0.75, 0.125], ["V", "4b", 0, 0.25, 0.375], ["O", "16h", 0, 0.0677, 0.2032]], "relaxed_in": "r²SCAN", "starting_structure": "a measured one from the Crystallography Open Database"}, "ground_state": {"method": "r²SCAN", "program": "dft", "energy_above_hull_meV_per_atom": 0, "magnetic_order": "antiferromagnetic"}, "notes_on_the_results": {"notes": ["They are fitted to E = −Σ J e·e over pairs of unit vectors, so a positive J favours parallel spins. There are 5 couplings, out to 7.2 Å, which take in those of longer bonds. The fit misses the energies by 0.00 meV per spin, where those energies span 1.3 meV per spin.", "All of one atom's couplings add up to: Gd +1.29 meV. In such a sum each counts as positive where it favours this order. In the model, parallel spins lie 1.3 meV per spin above this order, with the structure held.", "In the model this order is stable against every small turn, so no spiral, canting or other order lies lower."]}, "run_times": {"this_property": ["r²SCAN single point, 12 runs (spin-polarised): from 28 s (12 atoms, 4×4×4 k-mesh) to 1.9 min (24 atoms, 30 k-points) on 4 vCPUs, summing to 13 min.", "UppASD, classical Heisenberg Monte Carlo temperature scan with the model's ground state and spin waves (2 spins and 22 couplings per cell, supercells of some thousands of spins): 15 s on 16 vCPUs (Intel Xeon).", "Together these used 57 vCPU-minutes."]}}